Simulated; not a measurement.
{"film": "amorphous In–Ga–Zn oxide (In:Ga:Zn = 2:1:1)", "defect": "an added water molecule", "series": "Water molecules in amorphous In–Ga–Zn oxide (In:Ga:Zn = 2:1:1), from site to site", "method": "Plane-wave PAW DFT in our DFT code, at the one k-point (¼, ¼, ¼) and at the film's own fixed lattice. r²SCAN found the structures, with the middle of a smooth cutoff at 330 eV in the searches and then at 540 eV. HSE06, DD-PBE0 and HISS are single points at those structures, at 510 eV. DD-PBE0 has 1/ε∞ = 0.267 of exact exchange, by the film's calculated ε∞, and HISS is a double range-separated hybrid. An even number of electrons was relaxed without spin, and then tested for a lower magnetic state in r²SCAN, but not in the hybrids. \"HSE06, relaxed\" is no single point, but has each structure converged again in HSE06. At each charge DFT relaxed starting structures about the site. Where a first round of those gave a form of the wanted sort, with an even number of electrons, a learned potential proposed more. The lowest form of that sort was taken, which needn't be the lowest in the cell. Where hops were searched, it then settled, step by step, into any lower minimum that it reaches with its charge kept, either over less than 0.2 eV or, if that minimum is no hop away, by a way no higher than its lowest hop. The film wasn't annealed about it. Only the neutral molecule was searched, whole or split into two hydroxyls. For those, each H in turn was also tried on every O within 6 Å of the chosen one, so they needn't be neighbours. The first starts lay within about 3.5 Å of the chosen O, and were followed wherever they relaxed to. No dispersion correction was added, which would lower a molecule's energy in the film. Its turning and rattling are treated as harmonic vibrations, which is crude in a wide void. A formation energy counts from the free molecule at rest. The edges are from a 2×2×2 mesh through Γ. Electrons that spread over more than a quarter of the atoms are the band's, and give no value. Atoms' charges and spins, lengths and harmonic wavenumbers are r²SCAN's, the last with all but the defect's own atoms held. A free energy adds the ideal gases, those atoms' modes and an O₂'s spin states, less the chosen O's three modes for each O of the film that those atoms include or replace, and no other change in the film's vibrations or edges. To see whether the glass itself had relaxed, each of r²SCAN's forms was undone and relaxed, which can miss a gain. A form one hop away wasn't, and may include one. It's the end of a hop that was recorded, and others may end lower. In, Ga and Zn count as bonded to O, F or N within 2.65, 2.35 and 2.5 Å, and to Cl within 0.35 more. Two anions are bonded within 2.1 Å, or 2.3 with Cl. A metal's count of O leaves out an added O₂. Its bond to O is broken or made if it passes that length by 0.15 Å on both sides. Coordinates are in Å from the middle of the defect's anions, or from the O that has most of a lone hole, as are a form's distances to the chosen site and to other forms. The film's change leaves out any atom that is added or taken out, with its bonds.", "film's_making": "The film is modelled by 8 cubic, periodic and stoichiometric cells of 171 atoms, with no surface and no hydrogen of their own. A learned potential cooled each from a melt, at 10 K/ps from 1,900 to 700 K, at no pressure. r²SCAN relaxed the cells to zero pressure, though a cube keeps a shear stress of about 1 GPa, and aged them: it put a vacancy (neutral, and +2) or a proton at each O, or a hydride beside each metal atom, relaxed, undid that and relaxed again, and kept any form that was over 0.04 eV lower with no O–O or metal–metal bond. A wider search can still find lower ones. A sputtered or ALD film isn't made so, and its structure may differ.", "known_errors": "At 30 sites of ten such defects in three compositions, r²SCAN's search was repeated with up to twice the starts and other random shakes. Of their 55 forms, 51 kept their energy within 0.05 eV. The other four differed by 0.3 to 0.5 eV (20 to 35% of r²SCAN's mean gap), two each way, so a search can miss a lower form. In cells four times as large, relaxed again in r²SCAN at the lower cutoff and with no new search, 55 formation energies moved by 0.13 eV, and 39 levels by 0.12 (root mean squares; both about 9% of that gap). Those of charged added O, of two holes and of two trapped electrons moved by up to 0.5. At the same structures, 16 r²SCAN levels differed in VASP by 0.04 eV, and 47 formation energies by 0.08 (root mean squares; 3 and 6% of that gap).", "lab_check": "No energy or level of this defect in an amorphous film was compared with a measurement, so those and their trends with composition are unchecked. In crystals, the enthalpies of making Zn(OH)₂, GaOOH and In(OH)₃ from their metals' oxides and water vapour were compared with measured ones, at 298 K and with r²SCAN's harmonic modes. HSE06's were 20% off (0.14 eV for each H₂O; a root mean square), within our bar of 0.2 eV, DD-PBE0's 19%, HISS's 18% and r²SCAN's 6%. HSE06's changes between metals were off by 97% of the measured changes (0.2 eV), which misses our bar of 50%, mostly as it binds GaOOH's water too weakly. The other hybrids' were about as far off, and r²SCAN's by 25%.", "cell": {"atoms": "In36 Ga18 Zn18 O99", "side_Å": 13.0, "film's_density_g/cm³": 6.1}, "site": "cell 3, site 142, an O that was chosen beside its cell's widest void", "cell's_gap_eV": {"r²SCAN": 1.32, "HSE06": 2.39, "DD-PBE0": 3.25, "HISS": 3.36, "HSE06, relaxed": 2.46}, "charges": [{"charge": "0", "starting_structures": "171", "it_is": "two hydroxyls", "its_anions": [{"atom": "O", "its_metals_(and_how_many_O_each_has)": "Zn at 2.07 Å (6 O), In at 2.16 Å (6 O), In at 2.55 Å (6 O)", "Bader_charge_e": -1.29}, {"atom": "O", "its_metals_(and_how_many_O_each_has)": "Zn at 1.99 Å (6 O), In at 2.10 Å (6 O)", "Bader_charge_e": -1.21}], "hydrogen": [{"nearest_O_Å": 0.983, "next_O_Å": 1.75, "between_those_O_Å": 2.73, "nearest_O's_metals": "Zn at 2.07 Å (6 O), In at 2.16 Å (6 O), In at 2.55 Å (6 O)", "other_H_Å": 2.277, "Bader_charge_e": 0.6}, {"nearest_O_Å": 0.964, "next_O_Å": 2.48, "between_those_O_Å": 2.77, "nearest_O's_metals": "Zn at 1.99 Å (6 O), In at 2.10 Å (6 O)", "other_H_Å": 2.277, "Bader_charge_e": 0.56}], "from_the_chosen_site_Å": 3.57, "film's_change": {"furthest_move": "In by 1.24 Å", "move_over_0.5_Å": "1 In, 1 O and 1 Zn", "bonds_broken": "1 In–O and 1 Zn–O", "bonds_made": "2 In–O and 1 Zn–O"}, "atoms_within_3.5_Å_xyz": "H -0.30 -0.94 0.81; O -0.41 0.45 -1.24; O 0.41 -0.45 1.24; Zn 1.22 0.84 -0.03; H -0.37 -0.51 -1.43; O 0.10 2.75 0.67; O -0.27 -2.20 -1.88; O 2.59 -0.93 -0.96; O 1.81 2.04 -1.59; O -2.84 1.38 0.15; In -1.57 2.20 1.69; O 2.46 1.53 1.37; In 1.64 -1.92 2.11; Zn -3.23 -0.56 0.59; In 0.25 1.63 -2.92; Zn 1.65 -2.05 -2.21; O 1.01 -3.28 0.49", "its_own_atoms'_wavenumbers_cm⁻¹": [3772, 3342, 1047, 960, 874, 509, 441, 415, 370, 311, 240, 215], "formation_energy_eV": {"r²SCAN": -1.27, "HSE06": -0.99, "DD-PBE0": -1.04, "HISS": -1.22}, "to_add_for_a_free_energy_eV": {"against": "0.01 bar of H₂O", "100 °C": 0.84}, "lowest_form_of_the_other_sort": {"it_is": "a whole molecule", "its_anions": [{"atom": "O", "its_metals_(and_how_many_O_each_has)": "In at 2.27 Å (6 O)", "Bader_charge_e": -1.31}], "hydrogen": [{"nearest_O_Å": 1.044, "next_O_Å": 1.45, "between_those_O_Å": 2.48, "nearest_O's_metals": "In at 2.27 Å (6 O)", "other_H_Å": 1.545, "Bader_charge_e": 0.62}, {"nearest_O_Å": 1.015, "next_O_Å": 1.51, "between_those_O_Å": 2.52, "nearest_O's_metals": "In at 2.27 Å (6 O)", "other_H_Å": 1.545, "Bader_charge_e": 0.63}], "from_the_chosen_site_Å": 4.33, "film's_change": {"furthest_move": "O by 0.27 Å"}, "atoms_within_3.5_Å_xyz": "O 0.00 0.00 0.00; H 0.01 -0.95 -0.36; H 0.26 -0.23 0.98; In 0.66 1.51 -1.56; O 0.78 -0.37 2.33; O 0.10 -2.41 -0.73; O -1.26 0.05 -2.30; Zn 2.17 0.65 1.36; In -2.42 1.02 -0.76; O 2.23 1.86 -0.24; O -2.27 1.22 1.42; O -1.05 2.69 -0.96; Zn 2.06 -2.18 -0.87; O -2.96 -0.97 -0.23; In -1.84 -1.99 -1.65; In -0.66 1.10 2.90; O 3.01 -0.97 0.32; O 0.42 2.66 2.05", "its_own_atoms'_wavenumbers_cm⁻¹": [2758, 2214, 1666, 1188, 1038, 906, 400, 317, 224], "formation_energy_eV": {"r²SCAN": -0.61, "HSE06": -0.3, "DD-PBE0": -0.33, "HISS": -0.45, "HSE06, relaxed": -0.3}, "to_add_for_a_free_energy_eV": {"against": "0.01 bar of H₂O", "100 °C": 0.82}}}], "two_hydroxyls_over_the_whole_molecule_eV": {"r²SCAN": -0.66, "HSE06": -0.69, "DD-PBE0": -0.7, "HISS": -0.77}, "notes": ["At charge 0, relaxing in HSE06 led to another structure, with a move of 0.7 Å, so that has no value.", "At charge 0, the film doesn't go back once the defect is undone, but in r²SCAN stays 0.06 eV over where it began."], "note_on_the_runs": "A run of rough relaxations has up to four, with the time of all and the steps of the longest.", "run_times": ["rough r²SCAN relaxations of a search, in our DFT code, 46 runs (171 to 174 atoms): 67 to 2,239 s each on 4 vCPUs (AMD EPYC, Intel Xeon).", "relaxations with a learned potential, and not DFT (174 atoms): 8 s on one shared H100.", "r²SCAN relaxation and single point, in our DFT code, 4 runs (171 to 174 atoms): 164 to 592 s each on 8 vCPUs (AMD EPYC, Intel Xeon).", "single points in HSE06, DD-PBE0, HISS, with the search for lower states, in our DFT code, 2 runs (174 atoms): 48 to 53 s each on one H100.", "HSE06 relaxation and single point, in our DFT code, 2 runs (174 atoms): 28 to 33 s each on one H100.", "r²SCAN force constants by finite differences, in our DFT code, 3 runs (171 to 174 atoms): 285 to 2,177 s each on 8 vCPUs (AMD EPYC, Intel Xeon).", "the molecule H₂O in each method, with its modes, in our DFT code (3 atoms): 161 s on 8 vCPUs (AMD EPYC).", "rough r²SCAN relaxations of a search, in our DFT code (171 atoms): 52 s on 8 vCPUs (AMD EPYC).", "single points in HSE06, DD-PBE0, HISS, with the search for lower states, in our DFT code (171 atoms): 40 s on one H200.", "HSE06 relaxation and single point, in our DFT code (171 atoms): 24 s on one H200.", "single points in r²SCAN, HSE06, DD-PBE0, HISS, with the search for lower states, in our DFT code (171 atoms): 134 s on one H200.", "single points in HSE06, with the search for lower states, in our DFT code (171 atoms): 36 s on one H200."]}